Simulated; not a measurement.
{"fragment": "HCl", "formula": "HCl", "covered_by": "O*, 9 in the cell, or 8.9 a nm²", "face": "RhAl(110)", "about": "Part of a network of reactions for the thermal atomic layer deposition of RhAl on itself. The slab was cut from the crystal at rev-vdW-DF2's lattice (a = 2.990 Å), and is 6.4 Å thick, with its lowest 50% of atoms held and Al and Rh outermost. In rev-vdW-DF2 it had the lowest surface energy of 8 endings of 5 low-index faces that aren't polar, each in its smallest cell, at chemical potentials midway between those of the film's equilibria with its two neighbouring solids. In rev-vdW-DF2's tests of this slab with Cl, CO and an adatom, a finer k-mesh than the energies' moved an energy of adsorption by up to 0.04 eV (2.3%), a wider cell (where the site was the same) by 0.009 eV (0.5%), and more held layers by 0.06 eV (3.7%), where the percentages are of those energies' mean size.", "method": "Plane-wave PAW DFT in our DFT code. rev-vdW-DF2 made the structures and vibrations, from starts that learned potentials proposed, and r²SCAN+rVV10, optB88-vdW and RPBE are single points on those structures. optB88-vdW is close kin to rev-vdW-DF2, so their agreement shows little. RPBE has no dispersion, so it binds large fragments too weakly, to the slab and to each other. A star marks what is adsorbed. Energies are electronic, with no zero-point energy unless they say so. PET-MAD ran with D3 dispersion. The slab is Al32Rh32, with its lowest 32 atoms held, in a cell of 1.01 nm² by 22.5 Å, with a dipole correction. Its k-mesh is 2×2 shifted for structures and 3×3 for energies, which are extrapolated from a Gaussian smearing of 0.2 eV. Each energy had a search for lower electronic states. rev-vdW-DF2's also tested for a magnet, and the other methods have spin only where it found one. In a bond or a structure the slab's atoms are marked (s) and the layer's (l), and z is from the slab's highest atom under the layer alone. Atoms count as bonded within 1.22 times the sum of their covalent radii plus 0.1 Å, and hollows of different stacking aren't told apart. Wavenumbers are with the slab held still, so by the reduced mass the stretch of a bond to one of its atoms is too low, by up to about half where that atom is much the lighter. The layer is held still too, so the stretch of a heavy atom's bond to one of its light atoms can be several times too low. The layer's copies are spectators, and whatever the equation names is added to them. Every structure has that same count, which stay whole on the slab but are arranged anew, and its energy is taken against the layer alone, as its own search arranged it, which needn't be the lowest way. What is added can squeeze the spectators into the rest of a small cell, which can cost more than on a wide face at this coverage. Only a metal atom that is added, bare or in a complex, may bond to spectators, and not if one of its ligands is their like. Any other bond to one counts as another species, and so as another step. Whether such a layer would form, or last at a process's temperature, isn't tested here.", "the_layer_alone_in_rev-vdW-DF2": {"copies_by_their_bonds": {"O to 2 Al and 1 Rh": 8, "O to 2 Al": 1}, "it_rebuilds_the_face": "It moves atoms of the slab by up to about 1.4 Å."}, "known_errors": ["Against 9 binding energies of H, O and small molecules on Ru, Rh and Ir, derived from measurements, the mean absolute error was 0.33 eV (29% of the mean size) in rev-vdW-DF2, 0.49 (43%) in r²SCAN+rVV10, 0.33 (29%) in optB88-vdW and 0.29 (25%) in RPBE. In rev-vdW-DF2, all of them were too strong. RPBE's error is mostly that of NH₃ and two alkanes, which it binds too weakly or not at all. In rev-vdW-DF2, 7 differences between them of over 0.2 eV (0.61 on average) were 25% off, and 100% had the right sign. So rev-vdW-DF2 missed our pass mark (0.2 eV and 25%, with differences under 50% off and 85% right in sign). Trends between faces are barely tested. No measured case had a halogen, a precursor or a large ligand, or was on Mo or a compound.", "That check is of clean faces. Among spectators only two values were checked, water's binding among O on Ru and CO's barrier to burning among O on Rh (with 0.44 of a layer, against the measured 0.5), and the mean absolute error was 0.18 eV (20% of the mean size) in rev-vdW-DF2, 0.33 (37%) in r²SCAN+rVV10, 0.18 (21%) in optB88-vdW and 0.27 (30%) in RPBE. These are too few for a pass.", "A lower arrangement may exist. A fragment that is no step's reactant has seldom had such a start.", "Of 161 random states and tops on covered faces, a search twice as long from another seed found one lower by over 0.1 eV for 29 (18%), by 1.12 eV at most, and only a higher one for 25. It found one for 1 of the 2 that had none.", "In 14 random cases with no spin in the narrower cells, VASP's r²SCAN+rVV10 gave the saddles' heights over their two ends within 0.008 eV of this program's on average (1.0% of their mean size), and 0.04 eV at worst."], "search": "The learned potential PET-MAD relaxed 128 starts, and then 64 changes to the lowest. Some were set aside, as it bonded to a spectator (53 starts); it broke up (8 starts); one of the slab's atoms left its site (3 starts); it left the surface (1 start). Another learned potential relaxed the lowest again. DFT relaxed 5 of the proposed structures.", "reaction": "HCl(g) → HCl*", "its_energy_eV": {"covered": {"rev-vdW-DF2": -0.38, "r²SCAN+rVV10": -0.46, "optB88-vdW": -0.43, "signs": "differ, but only by RPBE's"}}, "in_rev-vdW-DF2": {"bonded": "it lies clear of the slab", "bonds_to_the_slab_Å": "none, and the nearest contact is 2.81 Å", "own_bonds_Å": {"Cl1–H2": 1.33}, "bader_charge_e": -0.02, "bader_charges_e": {"Cl1": -0.38, "H2": 0.36}, "work_function_eV": {"the_layer_alone": 5.78, "with_it": 5.94}, "wavenumbers_cm-1": "47 51 98 540 594 2321", "to_the_nearest_spectators_Å": ["H2–O(l) 1.75", "Cl1–O(l) 3.44", "Cl1–O(l) 3.52"], "structure_Å": "Cl1 0.00 0.00 2.03; H2 0.15 -1.12 1.32; O(l) 0.49 -2.15 -0.06; O(l) -2.60 0.02 -0.22; O(l) 2.78 -0.13 -0.13"}, "notes": ["So that value says nothing of the layer's effect, and isn't given."], "doubts": ["Some of these results are doubtful; see the notes after them."], "notes_on_the_results": {"doubts": ["HCl*, with the layer, moves an atom of the slab by about 1.4 Å, so it doesn't simply lie on the face as that was cut.", "In rev-vdW-DF2 4 of 5 starts of HCl* didn't stay as they were. The lowest of those became Cl* + H*, 1.35 eV below the given state, which may be short-lived."]}, "run_times": ["a search for a fragment's layers with the learned potential PET-MAD (82 atoms): 1,553 s on 16 vCPUs (AMD EPYC).", "anneals by molecular dynamics, and relaxations with a learned potential, and not DFT (73 atoms): 100 s on one shared H100.", "relaxations with a learned potential, and not DFT, 2 runs (73 to 75 atoms): 2 to 3 s each on one shared H100.", "rev-vdW-DF2 relaxation of a slab in our DFT code, 9 runs (73 to 75 atoms): 47 to 252 s each on 16 vCPUs (AMD EPYC, Intel Xeon).", "rev-vdW-DF2 single point on a slab in our DFT code, with a search for lower electronic states, 3 runs (73 to 75 atoms): 23 to 214 s each on 16 vCPUs (AMD EPYC).", "a search for a fragment's poses with the learned potential PET-MAD (66 atoms): 114 s on 16 vCPUs (AMD EPYC).", "a search for a fragment's poses among spectators with the learned potential PET-MAD (75 atoms): 541 s on 16 vCPUs (Intel Xeon).", "r²SCAN+rVV10 single point on a slab in our DFT code, with a search for lower electronic states, 2 runs (73 to 75 atoms): 96 to 131 s each on 16 vCPUs (AMD EPYC).", "optB88-vdW single point on a slab in our DFT code, with a search for lower electronic states, 2 runs (73 to 75 atoms): 36 to 102 s each on 16 vCPUs (AMD EPYC, Intel Xeon).", "RPBE single point on a slab in our DFT code, with a search for lower electronic states, 2 runs (73 to 75 atoms): 22 to 63 s each on 16 vCPUs (AMD EPYC, Intel Xeon).", "rev-vdW-DF2 force constants of an adsorbate by finite differences in our DFT code (75 atoms): 185 s on 16 vCPUs (Intel Xeon)."]}